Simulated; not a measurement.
{"material": "amorphous Zr₉₀La₁₀ oxide", "nominal_atomic_percent": {"La": 3.39, "O": 66.1, "Zr": 30.51}, "how_its_cells_were_made": "The learned potential PET-MAD-S 1.6 cooled 6 melts of about 100 atoms (starting temperature 3800 to 4100 K) at 86 to 250 K/ps, with its pressure corrected to DFT's, to 45% of their starting temperature, and then to 300 K in a few ps. VASP, in r²SCAN+rVV10 without spin, then relaxed each glass's atoms and volume at 0 K. Springs kept the hot anions from pairing. So fast a quench leaves more disorder than a real glass has, and the composition may really crystallise or unmix.", "cell": "Number 4 of 6. One cell's values scatter about the glass's.", "atoms_in_the_cell": {"La": 4, "O": 66, "Zr": 30}, "structure": {"method": "A learned potential's quench, last relaxed in r²SCAN+rVV10 by our DFT code.", "cubic_cell_side_angstrom": 10.782, "positions_angstrom": {"La": [[2.33, 0.42, 1.04], [5.31, 1.35, 9.84], [2.7, 9.6, 4.41], [6.91, 8.38, 4.76]], "O": [[8.31, 6.65, 2.82], [6.63, 1.88, 5.64], [2.14, 2.12, 2.68], [3.37, 10.33, 9.5], [4.13, 3.71, 4.78], [3.41, 7.6, 3.44], [4.93, 1.11, 7.42], [8.07, 9.02, 9.99], [9.73, 1.67, 9.97], [10.52, 10.44, 7.51], [4.4, 7.96, 8.33], [2.5, 4.77, 2.89], [4.7, 9.32, 5.68], [7.94, 0.18, 3.56], [0.95, 9.79, 2.48], [5.95, 4.46, 7.32], [2.54, 6.09, 8.39], [2.51, 8.8, 0.65], [8.1, 9.67, 6.41], [5.73, 3.52, 10.3], [9.08, 1.76, 6.46], [4.18, 10.03, 2.48], [8.06, 4.24, 4.51], [5.37, 5.92, 9.37], [5.77, 8.08, 0.02], [0.43, 4.34, 10.51], [9.54, 7.01, 0.34], [1.01, 6.92, 10.33], [6.19, 1.96, 3.19], [0.34, 9.99, 10.32], [6.11, 9.96, 8.29], [2.46, 0.46, 6.82], [6.53, 8.89, 2.39], [8.75, 6.86, 5.68], [0.71, 7.64, 5.38], [3.2, 6.11, 5.82], [10.52, 7.23, 7.77], [9.44, 8.69, 4.19], [2.02, 8.95, 7.93], [3.0, 4.18, 0.04], [6.25, 7.02, 6.91], [9.92, 1.09, 1.56], [5.35, 6.48, 2.24], [10.23, 1.89, 4.12], [3.37, 6.57, 0.58], [3.88, 1.09, 4.51], [7.48, 1.9, 8.6], [0.01, 4.19, 2.18], [7.11, 0.48, 0.54], [4.55, 1.38, 1.28], [7.04, 5.59, 0.68], [8.15, 3.32, 2.12], [8.85, 4.09, 9.99], [5.14, 4.18, 2.35], [0.6, 2.1, 7.95], [0.63, 6.89, 2.37], [0.34, 10.31, 5.04], [1.67, 2.64, 5.52], [0.33, 4.65, 7.99], [7.95, 6.52, 9.05], [3.37, 3.71, 7.69], [8.5, 4.43, 7.55], [0.35, 5.13, 4.96], [9.28, 9.3, 1.53], [6.06, 5.85, 4.54], [2.15, 1.75, 9.85]], "Zr": [[7.13, 0.66, 7.07], [0.27, 1.25, 6.04], [1.93, 3.62, 9.08], [4.36, 8.17, 1.68], [6.15, 0.18, 2.24], [1.58, 5.36, 1.08], [10.12, 6.71, 3.97], [7.0, 4.59, 9.18], [7.97, 2.2, 4.22], [4.08, 5.71, 3.91], [4.43, 5.84, 7.47], [9.67, 3.05, 0.87], [4.86, 5.18, 0.49], [9.44, 2.78, 8.27], [9.04, 10.67, 10.73], [9.98, 6.01, 9.38], [3.71, 2.24, 6.16], [1.02, 3.46, 3.77], [4.11, 9.9, 7.49], [9.97, 10.53, 3.24], [10.02, 8.82, 6.36], [1.19, 6.09, 6.68], [1.38, 0.13, 8.69], [7.07, 5.01, 2.72], [6.49, 8.01, 8.86], [4.16, 2.5, 3.05], [7.43, 5.37, 6.12], [2.69, 7.92, 9.52], [0.35, 8.37, 0.98], [7.69, 7.7, 0.96]]}}, "density": {"method": "The volume that VASP's r²SCAN+rVV10 gave after the learned potential's quench.", "known_error": "It was 4% from the measured density (root mean square) in 45 oxide glasses and dense films.", "g_per_cm3": 5.76}, "thermal_conductivity": {"method": "Calculated by the harmonic theory of Allen and Feldman, in r²SCAN+rVV10 without spin, by our plane-wave PAW DFT code. That relaxed the cell's atoms again at its volume, to 0.003 eV/Å, and found its force constants by perturbation theory, at 500 eV and Γ. They were interpolated to 4×4×4 wavevectors, with the long-ranged forces of the Born charges. A mode's diffusivity sums its couplings to the others by the heat flux, and we gave that sum's delta function a Gaussian's standard deviation of 1.1 meV, which is four spacings of the lower half of the modes. The modes have Bose–Einstein statistics, and the structure is frozen at every temperature. Anharmonicity, the long free paths of sound waves, any electrons' heat and a film's interfaces are left out.", "known_error": "It usually reads low, and it failed its check on films. For about 55 bulk oxide glasses at room temperature, it gave a median 0.8 of the measured value, and 0.65 to 1.1 for eight in ten. About a quarter of those were measured as diffusivities, which we multiplied by our own heat capacities. For 19 oxide and nitride films the median was 0.8 too, but that range was 0.5 to 1.6, and it predicted the changes between one laboratory's films no better than assuming none. In–Zn and In–Ga–Zn oxides read 0.45 to 0.75, and no oxide of Hf or Zr could be checked. Other temperatures are nearly unchecked, and the cold values can be much lower still, as Si₃N₄'s was at 100 K.", "at_300_k_w_per_m_k": 1.02, "along_x_y_and_z_at_300_k_w_per_m_k": [0.993, 1.02, 1.05], "by_temperature_w_per_m_k": {"100 K": 0.477, "150 K": 0.691, "200 K": 0.843, "250 K": 0.948, "300 K": 1.02, "400 K": 1.11, "500 K": 1.15, "600 K": 1.18}}, "dielectric_response": {"method": "Perturbation theory in r²SCAN+rVV10 by our DFT code, on a shifted 2×2×2 mesh, with the ions' part from the harmonic modes at Γ. One soft mode can dominate that part in a cell.", "known_error": "These weren't themselves checked against measurements. In 356 oxide cells both constants were a median 2% above those of a method in VASP, whose static constant erred by about 25% against measured oxides. That one was 1.6 to 1.8 times too high for five of nine films with much La or Zr, and only 0.4 to 0.6 of the four highest measured constants, those of Nb₂O₅, SrTa₂O₆, LaLuO₃ and a bismuth borate.", "electronic_dielectric_constant": 4.79, "static_dielectric_constant": 23.8, "mean_born_charges_e": {"La": 4.37, "O": -2.61, "Zr": 5.16}}, "notes_on_the_results": {"remarks": ["1 of the 6 melts showed Bragg peaks at first, and ended amorphous only when cooled again, faster."]}, "run_times": ["r²SCAN+rVV10 relaxation, perturbation theory with a field and Allen–Feldman sums in our DFT code (100 atoms): 612 s on 16 vCPUs (AMD EPYC)."]}